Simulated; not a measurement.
{"formula": "Cu2GeS3", "space_group": "Cc", "property": "relaxed structure and ground state", "method": {"name": "PBE", "program": "dft", "in_general": "The crystal is relaxed with density functional theory in a plane-wave PAW code, using PBE, a GGA functional, with spin. DFT starts from a learned potential's guess (PET-MAD or PET-OMat) where that lies near the starting structure, and from the starting structure too where the guess goes far. A few collinear magnetic orders are tried wherever a moment survives, and the relaxation keeps the starting symmetry unless such an order lowers it. All this is at 0 K, for perfectly ordered crystals, without zero-point energy, spin–orbit coupling, a Hubbard U or long-range dispersion forces."}, "values": {"volume_Å3_per_atom": 18.89, "density_g_per_cm3": 4.34, "formation_energy_eV_per_atom": -0.328, "band_gap_eV": 0.09, "least_direct_gap_eV": 0.12, "magnetic_order": "none"}, "structure": {"cell": {"a": 6.492, "b": 11.317, "c": 6.533, "beta": 109.2}, "sites": [["Cu", "4a", 0, 0.0839, 0], ["Cu", "4a", 0.007, 0.2518, 0.5], ["Ge", "4a", 0.0208, 0.4122, 0.0184], ["S", "4a", 0.3797, 0.0835, 0.1313], ["S", "4a", 0.3827, 0.2487, 0.6282], ["S", "4a", 0.3876, 0.4151, 0.1263]], "relaxed_in": "PBE", "starting_structure": "a calculated one from the Materials Project", "before_relaxation": {"space_group": "Cc", "cell": {"a": 6.418, "b": 11.203, "c": 6.44, "beta": 109.07}, "sites": [["Cu", "4a", 0, 0.085, 0], ["Cu", "4a", 0.0053, 0.2519, 0.5002], ["Ge", "4a", 0.0206, 0.4126, 0.0192], ["S", "4a", 0.3801, 0.0823, 0.1335], ["S", "4a", 0.3818, 0.2471, 0.6272], ["S", "4a", 0.3846, 0.4156, 0.1247]]}}, "notes_on_the_results": {"notes": ["Relaxed Cu₂GeS₃: space group Cc, 12 atoms in the primitive cell, 18.89 Å³ per atom, 4.34 g/cm³", "Neighbours: Cu1 has 4 S at 2.29 to 2.33 Å [CuS₄ tetrahedron]. Cu2 has 4 S (1 at 2.29, 2 at 2.30 and 1 at 2.32 Å) [CuS₄ tetrahedron]. Ge has 4 S (2 at 2.25, 1 at 2.36 and 1 at 2.39 Å) [GeS₄ tetrahedron, angles 105 to 114°]. S1 has 2 Cu at 2.32 and 2.33 Å and 2 Ge at 2.36 and 2.39 Å. S2 has 1 Ge at 2.25 Å and 3 Cu (1 at 2.29 and 2 at 2.30 Å). S3 has 1 Ge at 2.25 Å and 3 Cu (1 at 2.29, 1 at 2.30 and 1 at 2.31 Å). The shortest Cu–Ge distance is 3.63 Å, Cu–Cu 3.70 Å and Ge–Ge 3.82 Å.", "Formation energy: −0.328 eV per atom, from fcc Cu (space group Fm-3m), Ge (space group Fd-3m) and orthorhombic S₈ (space group Fddd).", "Magnetism: no moments survive from a start with parallel spins.", "Band gap (PBE): 0.09 eV, indirect, from a point near k = (0.06, 0.05, −0.01) to Γ. At their nearest, the two edges' k-points lie 0.06 Å⁻¹ apart. The least direct gap is 0.12 eV, at a point near k = (0.02, 0, 0). Here k is in the reciprocal axes of the conventional cell."]}, "run_times": {"this_calculation": ["PBE single point, 5 runs (12 atoms): from 14 s (60 k-points, light settings) to 26 s (60 k-points, spin-polarised, light settings) on 4 vCPUs (AMD EPYC), summing to 1.7 min.", "PBE relaxation (12 atoms, 100 k-points, 6 steps): 7 s on 16 vCPUs (AMD EPYC).", "PBE single point with band energies (12 atoms, 108 k-points, bands at 194 k-points): 17 s on 16 vCPUs (Intel Xeon).", "PBE single point with band energies, 3 runs (12 atoms, 108 k-points): from 14 s (bands at 28 k-points) to 31 s (bands at 15 k-points) on 4 vCPUs (AMD EPYC), summing to 67 s.", "Together these used 18 vCPU-minutes."]}}